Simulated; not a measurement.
{"formula": "NbCoAs2", "space_group": "Pnma", "property": "orbital make-up of the electronic states", "method": {"name": "r²SCAN, with Löwdin's projections of the states", "program": "our DFT code", "known_error": "In our tests on 61 crystals, our DFT code and VASP agreed within 0.05 eV on a centre and 1 point on a share nine times in ten, but another choice of orbitals often changes a share by 10 to 60% of itself, and typically moves a centre by 0.1 eV, or by 0.3 for an early metal's d and 0.7 for a metal's p."}, "notes": ["Our DFT code projects the states on free atoms' orbitals, made orthogonal by Löwdin's method, and our own script averages over energy, so counts and shares are approximate.", "A shell's centre is the mean energy of the middle 80% of its filled states, over all its element's atoms, and its marks are the means around their 10% and 90% points. Its count includes its share of the bonds, so a formally empty shell has one too.", "Energies are from the Fermi level, and states are counted down to −12 eV, or −17 for Nb 4d, As 4s and As 4p. A shell may have gaps between its marks, so its centre is a mean and needn't be a level. Weight in a distant band can pull a mark far out, and the centre too.", "Densities of states are of both spins, and are converged to about 5%, except beside narrow peaks and in dips. Those at the Fermi level are averaged over about 0.1 eV, so beside a steep edge they take in its tail.", "The rest of the states lies in shells that aren't named, such as most elements' outer s, or in no orbital, as between the atoms. Most metals' empty p shells aren't projected on, so their neighbours' counts and shares take in part of that weight.", "The remaining notes are on the crystal's structure and ground state.", "r²SCAN puts the magnetic metals Cr, Fe and Co too low in energy beside many of their compounds, so one that has been made can seem unstable, most of all where that element is among its competing phases.", "r²SCAN can give a metal moments that are too large, or that the real one lacks, and can choose the wrong order."], "values": {"filled_shells": {"Nb 4d": {"electrons_per_atom": 4.4, "centre_eV": -2.84, "lower_mark_eV": -8.0, "upper_mark_eV": -0.5}, "Co 3d": {"electrons_per_atom": 7.9, "centre_eV": -1.92, "lower_mark_eV": -4.1, "upper_mark_eV": -0.5}, "As 4s": {"electrons_per_atom": 1.6, "centre_eV": -11.83, "lower_mark_eV": -13.2, "upper_mark_eV": -8.2}, "As 4p": {"electrons_per_atom": 3.5, "centre_eV": -4.16, "lower_mark_eV": -6.6, "upper_mark_eV": -1.7}}, "states_at_the_fermi_level_per_eV_per_atom": 0.5, "mean_states_per_eV_per_atom_in_ranges_from_the_fermi_level": {"−1.5 to 0 eV": 0.87, "−0.3 to 0 eV": 0.61, "0 to 0.3 eV": 0.41, "0 to 1.5 eV": 0.43}, "shares_at_the_fermi_level_percent": {"Co 3d": 46, "Nb 4d": 35, "As 4p": 15, "As 4s": 1, "the rest": 3}, "states_at_the_fermi_level_per_eV_per_atom_of_its_element": {"Nb 4d": 0.7, "Co 3d": 0.92, "As 4s": 0.013, "As 4p": 0.15}}, "structure": {"cell": {"a": 5.581, "b": 3.493, "c": 12.538}, "sites": [["Nb", "4c", 0.0027, 0.25, 0.1722], ["Co", "4c", 0.0112, 0.25, 0.4125], ["As", "4c", 0.1475, 0.25, 0.6885], ["As", "4c", 0.2058, 0.25, 0.9621]], "relaxed_in": "r²SCAN", "starting_structure": "a calculated one from the Open Quantum Materials Database"}, "ground_state": {"method": "r²SCAN", "program": "our DFT code", "energy_above_hull_meV_per_atom": 42, "magnetic_order": "antiferromagnetic"}, "notes_on_the_results": {"notes": ["Within 1.5 eV of the Fermi level the density of states, per eV and atom and averaged over about 0.1 eV, is highest (1.27) at −1.10 eV. It stays above half of that from −2.78 to −0.18 eV, which reaches beyond those 1.5 eV. Within 1.5 eV of the Fermi level it is lowest (0.28) at +0.65 eV."]}, "run_times": {"this_property": ["Our DFT code, r²SCAN single point with density of states (32 atoms, 105 k-points, 720-point k-mesh for the density of states, spin-polarised): 6.8 min on 16 vCPUs (Intel Xeon)."]}}